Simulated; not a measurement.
{"formula": "Fe3Pt", "space_group": "Pm-3m", "property": "relaxed structure and ground state", "method": {"name": "r²SCAN0", "program": "dft", "in_general": "The crystal is relaxed with density functional theory in a plane-wave PAW code, using r²SCAN0, a hybrid of r²SCAN with a quarter of exact exchange, with spin. DFT starts from a learned potential's guess (PET-MAD or PET-OMat) where that lies near the starting structure, and from the starting structure too where the guess goes far. A few collinear magnetic orders are tried wherever a moment survives, and the relaxation keeps the starting symmetry unless such an order lowers it. All this is at 0 K, for perfectly ordered crystals, without zero-point energy, spin–orbit coupling, a Hubbard U or long-range dispersion forces. Here r²SCAN relaxes each crystal first and searches its magnetic orders. r²SCAN0 then relaxes it again on a coarser k-mesh, and its energy is corrected to the usual mesh by the change that r²SCAN shows between the two. In HSE06, where we tested it, that leaves an error of about 2 meV per atom in an insulator, and up to 20 in a metal. Where both functionals give a crystal no moments and a gap of over 0.15 eV, and r²SCAN shows that the coarser mesh displaces its structure, that is corrected in the same way.", "caveats": ["In a magnetic alloy or element, r²SCAN0 has several states of the d orbitals, and one of lower symmetry may lie below this one. In our tests in HSE06 one did in four of eight such metals, by 0.04 to 0.21 eV per atom. Opposed spins can themselves lower the symmetry and reach such a state, so the difference between the two orders may be off by as much."]}, "notes": ["In a magnetic alloy or element, r²SCAN0 has several states of the d orbitals, and one of lower symmetry may lie below this one. In our tests in HSE06 one did in four of eight such metals, by 0.04 to 0.21 eV per atom. Opposed spins can themselves lower the symmetry and reach such a state, so the difference between the two orders may be off by as much.", "r²SCAN0 began from r²SCAN's result, and ran on a coarser k-mesh. Its energy is corrected to the usual mesh by the change that r²SCAN shows between the two, which in a metal leaves it uncertain by 5 to 20 meV per atom."], "caution": "Some of these results are doubtful; see the notes after them.", "structure": {"cell": {"a": 3.769}, "sites": [["Fe", "3c", 0, 0.5, 0.5], ["Pt", "1a", 0, 0, 0]], "relaxed_in": "r²SCAN0", "starting_structure": "a measured one from the Crystallography Open Database", "before_relaxation": {"space_group": "Pm-3m", "cell": {"a": 3.73}, "sites": [["Fe", "3c", 0, 0.5, 0.5], ["Pt", "1a", 0, 0, 0]]}}, "values": {"volume_Å3_per_atom": 13.39, "density_g_per_cm3": 11.25, "band_gap_eV": 0.0, "magnetic_order": "ferromagnetic", "net_spin_moment_μB_per_formula_unit": 9.77, "largest_atomic_spin_moment_μB": 3.41}, "measured": ["Measured at an unlisted temperature: a = 3.730 Å (Buschow et al., Journal of Magnetism and Magnetic Materials 38, 1, 1983; COD 1523353). The relaxed volume is 3.2% larger."], "notes_on_the_results": {"notes": ["Relaxed Fe₃Pt: space group Pm-3m, 4 atoms in the primitive cell, 13.39 Å³ per atom, 11.25 g/cm³", "Neighbours: Fe has 8 Fe at 2.67 Å and 4 Pt at 2.67 Å [cuboctahedron]. Pt has 12 Fe at 2.67 Å [cuboctahedron]. The shortest Pt–Pt distance is 3.77 Å.", "Formation energy: −0.341 eV per atom, from ferromagnetic bcc Fe (space group Im-3m) and fcc Pt (space group Fm-3m; taken without spin, since in our test a weakly magnetic state that lay 0.09 eV per atom lower on a coarse k-mesh couldn't be kept through a relaxation).", "Magnetism: undecided, since r²SCAN0 can't rank its best parallel and opposed orders. The results here are for the one that is ferromagnetic, with a net moment of 9.77 μB per formula unit (μ₀M = 2.126 T). The moments within atomic spheres, whose radii are about 0.4 of each atom's shortest bond and so grow with it, are Fe 3.41, Pt 0.24 μB. r²SCAN searched the magnetic orders from nine collinear starts, and its best with opposed spins was then relaxed in r²SCAN0 too. In r²SCAN0 that lies 7.4 meV per Fe above parallel spins, give or take 27 on these k-meshes, which is too little to rank them. In r²SCAN itself, the best order with opposed spins lies 118 meV per Fe above parallel spins.", "r²SCAN had relaxed the crystal to 13.14 Å³ per atom.", "Band gap (r²SCAN0): none, so it is a metal."], "on_the_method": {"caveats": ["Formation energy: −0.341 eV per atom, from ferromagnetic bcc Fe (space group Im-3m) and fcc Pt (space group Fm-3m; taken without spin, since in our test a weakly magnetic state that lay 0.09 eV per atom lower on a coarse k-mesh couldn't be kept through a relaxation)."]}}, "run_times": {"this_calculation": ["r²SCAN single point, 16 runs: from 3 s (4 atoms, 1,024 k-points, spin-polarised, light settings) to 53 s (8 atoms, 768 k-points, spin-polarised) on 4 vCPUs, summing to 3.2 min.", "r²SCAN relaxation, 4 runs (spin-polarised): from 8 s (4 atoms, 686 k-points, 6 steps) to 26 s (8 atoms, 350 k-points, 8 steps) on 4 vCPUs, summing to 72 s.", "r²SCAN single point (4 atoms, 686 k-points, spin-polarised, light settings): 4 s on 4 vCPUs (AMD EPYC 9R45).", "r²SCAN0 single point, 4 runs (spin-polarised): from 66 s (4 atoms, 432 k-points) to 13 min (8 atoms, 216 k-points) on 16 vCPUs (Intel Xeon), summing to 29 min.", "r²SCAN0 relaxation, 3 runs (spin-polarised): from 1.9 min (4 atoms, 432 k-points, 4 steps) to 14 min (8 atoms, 216 k-points, 5 steps) on 16 vCPUs, summing to 26 min.", "Together these used 15 vCPU-hours."]}}